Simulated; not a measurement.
{"formula": "CaIr4As12", "space_group": "Im-3", "property": "plasma frequency and Fermi velocity", "method": {"name": "r²SCAN", "program": "The DFT code and BoltzTraP2 26.3.1", "known_error": "In our tests on 28 metals, its plasma frequencies missed the measured ones by 13% in the median and were mostly too high, most of all in the magnets Fe and FeSn, at 1.7 and 2.6 times the measured."}, "notes": ["BoltzTraP2 interpolated the bands from 45 irreducible k-points. The sums over the Fermi surface are at 300 K, without spin–orbit coupling. The plasma frequency is Drude's, unscreened. All electrons are taken to have one mean free path λ, which isn't calculated. Correlations that make electrons heavier are left out."], "structure": {"cell": {"a": 8.6}, "sites": [["Ca", "2a", 0, 0, 0], ["Ir", "8c", 0.25, 0.25, 0.25], ["As", "24g", 0, 0.1449, 0.3452]], "relaxed_in": "r²SCAN", "starting_structure": "a calculated one from the Alexandria database"}, "values": {"plasma_frequency_eV": 1.78, "rms_fermi_velocity_1e5_m_per_s": 2.79, "resistivity_times_mean_free_path_1e-16_ohm_m2": 48.7}, "ground_state": {"method": "r²SCAN", "program": "dft", "energy_above_hull_meV_per_atom": 76, "magnetic_order": "none"}, "notes_on_the_results": {"notes": ["On their own k-mesh, these sums have 0.29 states per eV and atom at the Fermi level."]}, "run_times": {"this_property": ["r²SCAN single point with band energies, 3 runs (17 atoms, 6×6×6 k-mesh): from 5 s (bands at 23 k-points) to 49 s (bands at 320 k-points) on 16 vCPUs, summing to 72 s.", "BoltzTraP2, band interpolation and Boltzmann transport, 2 runs (17 atoms, 8 bands): 4 s (23 irreducible k-points) and 4 s (45 irreducible k-points) on 4 vCPUs (AMD EPYC).", "Together these used 20 vCPU-minutes."]}}